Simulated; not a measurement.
{"molecule": "VCp(OH)", "what": "The cross section and rate for the ionisation of (cyclopentadienyl)(hydroxo)vanadium by electrons, with its polarisability, in the gas", "formula": "C5H6OV", "ligands": {"Cp": "cyclopentadienyl", "OH": "hydroxo"}, "about": "Each species is calculated as one molecule in vacuum, in its lowest form found. Molecules are chosen to fill series, and some have never been made.", "series": ["The ions of MCp(OH), in the gas", "The ions of VCpX, in the gas", "The ions of VCp₂₋ₙ(OH)ₙ, in the gas"], "method": {"structure": "The lowest form found of the neutral, a quartet, from starts that the learned potential OrbMol-v2 proposed. It was relaxed in ωB97X-D3(BJ), in PySCF.", "cross_section": "The binary-encounter-Bethe (BEB) model of Kim and Rudd (Phys. Rev. A 50, 3954), a formula with no fitted constant, on the binding and kinetic energies of Hartree–Fock orbitals from PySCF 2.15.1. Those are in def2-TZVP. The level with the largest share (98%) of the orbital that ωB97X-D3(BJ)'s ion lacks is moved to ωB97M-V's vertical ionisation energy, as is any that lies above that, and the others keep Hartree–Fock's energies, which are often too deep. The rates depend strongly on those levels, so they're rougher than the peak. It's the total over all the ions that a collision gives, but leaves out excitation followed by autoionisation. Orbitals of like energies are listed together. Atoms beyond Ne have that basis uncontracted, and SBKJC core potentials, after Huo and Kim (Chem. Phys. Lett. 319, 576). Ionisation from those cores is left out.", "on_G₀W₀'s_levels": "The same sum, on ωB97X-D3(BJ)'s orbitals in that basis, with their binding energies from PySCF's G₀W₀ (density-fitted, by analytic continuation), and with no level moved. Each estimates a band of the photoelectron spectrum, without spin–orbit coupling, though beyond about 20 eV a real band often breaks up into satellites. Levels that DFT puts deeper than 40 eV only keep DFT's energies, and are marked so. A level's make-up is Löwdin's, in the free atoms' orbitals. Each spin has levels of its own, which only roughly stand for the ion's multiplets.", "dipole_and_polarisability": "ωB97M-V without its VV10 term, in PySCF, with all electrons in x2c-TZVPPall and diffuse functions. The polarisability is the electronic part alone, from the dipole in small static fields."}, "checks_against_measurements": ["On 1 measured peak cross section of a transition metal's compound, BEB on Hartree–Fock's levels is off by 0.30 Å² (2.0%), but that is too few to judge. BEB on G₀W₀'s levels is off by 9.7%.", "The rates, and the cross sections away from the peak, aren't checked.", "On 23 measured first photoelectron bands of transition metals' compounds (mostly closed shells), G₀W₀ is off by a mean of 0.25 eV (2.6%) and at most 0.7 eV, which passes the limit of 5% that was set beforehand. Their deeper levels aren't checked.", "On 16 measured polarisabilities (of hydrides, halides, three metallocenes and OsO4), ωB97M-V is off by a mean of 0.31 Å³ (3.6%), which passes the limit of 6% that was set beforehand, as do its trends. It had no case like this one, so this counts as unchecked."], "vertical_ionisation_energy_eV": {"ωB97M-V": 7.05, "PBE0-D3(BJ)": 7.02, "r²SCAN-D4": 7.07, "B2GP-PLYP-D3(BJ)": 6.96, "CCSD(T)": 7.08}, "Hartree–Fock_orbitals_[binding_eV,kinetic_eV,electrons]": [[9.1, 30.9, 2], [9.3, 31.4, 2], [10.2, 103.7, 1, "moved to the ionisation energy"], [11.0, 118.3, 2], [12.3, 55.6, 2], [12.5, 57.4, 2], [14.4, 36.8, 4], [14.6, 27.5, 2], [15.1, 34.1, 4], [17.4, 55.0, 1], [17.7, 57.6, 1], [19.4, 27.2, 2], [20.2, 35.7, 4], [26.3, 41.3, 4], [32.0, 39.4, 2], [33.8, 74.0, 2], [49.5, 73.8, 2], [51.4, 72.0, 1], [57.1, 74.0, 3], [83.2, 40.5, 1], [88.9, 40.7, 1], [305.7, 435.9, 10], [557.7, 794.4, 2]], "BEB_cross_section_Å²": {"8 eV": 0.0574, "10 eV": 0.439, "12 eV": 1.26, "15 eV": 2.78, "20 eV": 5.97, "30 eV": 10.8, "50 eV": 14.9, "70 eV": 16.0, "100 eV": 15.8, "200 eV": 12.9, "500 eV": 7.77, "1000 eV": 4.77}, "its_peak": {"eV": 78, "Å²": 16.0}, "BEB_rate_coefficient_for_Maxwellian_electrons_m³_per_s": {"kT = 2 eV": {"value": 6.6e-16, "with_the_methods'_highest_and_lowest_ionisation_energies": [6.6e-16, 6.7e-16]}, "kT = 3 eV": {"value": 4.2e-15, "with_the_methods'_highest_and_lowest_ionisation_energies": [4.2e-15, 4.3e-15]}, "kT = 5 eV": {"value": 2.4e-14, "with_the_methods'_highest_and_lowest_ionisation_energies": [2.4e-14, 2.4e-14]}, "kT = 10 eV": {"value": 1.1e-13, "with_the_methods'_highest_and_lowest_ionisation_energies": [1.1e-13, 1.1e-13]}}, "on_G₀W₀'s_levels": {"G₀W₀_levels_[binding_eV,kinetic_eV,electrons,make-up]": [[7.2, 97.4, 1, "72% V 3d"], [7.4, 114.9, 2, "95% V 3d"], [9.1, 34.5, 2, "89% C 2p"], [9.3, 36.2, 2, "85% C 2p"], [11.1, 58.6, 4, "88% O 2p"], [13.3, 29.7, 2, "87% C 2p"], [13.3, 37.2, 4, "78% C 2p"], [13.9, 35.2, 4, "69% C 2p, 27% H 1s"], [16.1, 57.1, 2, "64% O 2p"], [17.7, 27.1, 2, "54% C 2p, 30% H 1s"], [18.1, 36.6, 4, "48% C 2p, 25% C 2s"], [22.6, 42.2, 4, "55% C 2s, 29% C 2p"], [27.1, 40.5, 2, "62% C 2s, 24% C 2p"], [28.2, 74.2, 1, "73% O 2s"], [29.3, 74.6, 1, "74% O 2s"], [44.9, 73.5, 2, "99% V 3p", "DFT's"], [46.3, 71.9, 1, "96% V 3p", "DFT's"], [48.5, 73.7, 3, "98% V 3p", "DFT's"], [73.0, 40.3, 1, "97% V 3s", "DFT's"], [75.9, 40.6, 1, "97% V 3s", "DFT's"], [279.8, 435.4, 10, "99% C 1s", "DFT's"], [521.9, 793.8, 2, "100% O 1s", "DFT's"]], "BEB_cross_section_Å²": {"8 eV": 0.108, "10 eV": 0.693, "12 eV": 1.74, "15 eV": 3.82, "20 eV": 7.6, "30 eV": 13.0, "50 eV": 17.5, "70 eV": 18.5, "100 eV": 18.2, "200 eV": 14.7, "500 eV": 8.83, "1000 eV": 5.41}, "its_peak": {"eV": 76, "Å²": 18.6}, "BEB_rate_coefficient_for_Maxwellian_electrons_m³_per_s": {"kT = 2 eV": 9.4e-16, "kT = 3 eV": 5.7e-15, "kT = 5 eV": 3e-14, "kT = 10 eV": 1.4e-13}, "agreement": "Its first level, at 7.21 eV, is 2% above ωB97M-V's vertical ionisation energy. Its peak is 16% above that on Hartree–Fock's levels, and its rate at kT = 3 eV is 35% above theirs."}, "in_ωB97M-V": {"dipole_moment_D": 0.12, "mean_polarisability_Å³": 12.7}, "atoms_in_ωB97X-D3(BJ)_Å": "V 0.000 0.000 0.000; C 1.794 0.653 -1.233; C 2.269 -0.066 -0.102; C 1.781 -1.398 -0.193; C 1.004 -1.502 -1.379; C 1.012 -0.234 -2.021; H 1.989 1.703 -1.452; H 2.893 0.335 0.697; H 1.965 -2.198 0.525; H 0.487 -2.395 -1.730; H 0.502 0.016 -2.952; O -1.475 0.478 0.926; H -2.255 0.729 1.416", "run_times": ["ωB97X-D3(BJ) relaxations of a neutral species, with its vibrations, and its single points in four functionals and with spin–orbit coupling, and its ions at that structure, its Hartree–Fock orbitals and its dipole in small fields, in PySCF (13 atoms): 1,038 s on 8 vCPUs (AMD EPYC).", "ωB97X-D3(BJ) single points of a neutral and its cation, with the neutral's Hartree–Fock orbitals and G0W0 levels, in PySCF (13 atoms): 160 s on 4 vCPUs (Intel Xeon)."]}